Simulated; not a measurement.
{"formula": "AlVMoO6", "space_group": "P4_2nm", "property": "electric field gradients and quadrupole couplings", "method": {"name": "r²SCAN+U (U = 1 eV on V and 2.7 eV on Mo)", "program": "dft", "known_error": "In our tests on 74 crystals, none a known magnet or with a U, 83 quadrupole couplings lay typically 10% from the measured ones, but small ones can be far off, and in four salts with nearly degenerate d orbitals Fe's Mössbauer splittings were mostly 1.6 to 3 times too large."}, "notes": ["The gradients are for atoms at rest. Vzz is the tensor's principal value of largest size. A coupling is the size of eQVzz/h, for the isotope's tabulated quadrupole moment Q (Stone, IAEA, INDC(NDS)-0833, 2021). A site's number counts its element's sites in the structure's order.", "The gradients are those of the magnetic state, whose order, uneven filling of the orbitals or slight distortion can give a site a gradient or an asymmetry that the structure's symmetry forbids. Where it makes a site's atoms differ, the largest is given. An NQR line leaves out the hyperfine field of that order, which would split it.", "The remaining notes are on the crystal's structure and ground state.", "The gap in r²SCAN+U may be too narrow, but a U on Mo or W can also open a gap in a crystal that is really a metal.", "r²SCAN+U can choose the wrong magnetic order, or give one to a crystal that really has none.", "A U can give moments to a compound with one d electron that really has none, as it does the metal SrVO₃, and VO₂, whose ions really pair."], "caution": "Some of these results are doubtful; see the notes after them.", "values": {"sites": {"Al": {"Vzz_1e21_V_per_m2": -1.13, "asymmetry": 0.62, "Vzz_axis": "at right angles to c (towards a neighbouring O)", "isotope": "27Al", "quadrupole_coupling_size_MHz": 4.01, "highest_NQR_line_MHz": 1.13}, "V": {"Vzz_1e21_V_per_m2": 5.37, "asymmetry": 0.03, "isotope": "51V", "quadrupole_coupling_size_MHz": 6.75, "highest_NQR_line_MHz": 1.45}, "Mo": {"Vzz_1e21_V_per_m2": -4.29, "asymmetry": 0.99, "isotope": "95Mo", "quadrupole_coupling_size_MHz": 2.28, "highest_NQR_line_MHz": 0.604}, "O1": {"Vzz_1e21_V_per_m2": -2.25, "asymmetry": 0.55, "isotope": "17O", "quadrupole_coupling_size_MHz": 1.39, "highest_NQR_line_MHz": 0.397}, "O2": {"Vzz_1e21_V_per_m2": -2.87, "asymmetry": 0.74, "isotope": "17O", "quadrupole_coupling_size_MHz": 1.78, "highest_NQR_line_MHz": 0.49}, "O3": {"Vzz_1e21_V_per_m2": -2.64, "asymmetry": 0.27, "isotope": "17O", "quadrupole_coupling_size_MHz": 1.64, "highest_NQR_line_MHz": 0.484}}}, "structure": {"cell": {"a": 4.471, "c": 8.946}, "sites": [["Al", "2a", 0, 0, 0], ["V", "2a", 0, 0, 0.3374], ["Mo", "2a", 0, 0, 0.6648], ["O", "4c", 0.1976, 0.1976, 0.1626], ["O", "4c", 0.2016, 0.2016, 0.8382], ["O", "4c", 0.2036, 0.2036, 0.4971]], "relaxed_in": "r²SCAN+U (U = 1 eV on V and 2.7 eV on Mo)", "starting_structure": "a calculated one from the Alexandria database"}, "ground_state": {"method": "r²SCAN+U", "program": "dft", "energy_above_hull_meV_per_atom": 21, "magnetic_order": "antiferromagnetic"}, "notes_on_the_results": {"notes": ["By Löwdin's projections, Al's p orbital along the axis of Vzz holds 0.44 electrons, and the two across it 0.43 each on average. These counts move charge from anions to cations, so they compare only between sites with like neighbours, and to about 0.03 electron. In our tests an imbalance of under 0.2 electron followed the gradient poorly.", "Where the asymmetry is near 1, Vzz's sign and axis say little.", "The remaining notes are on the crystal's structure and ground state.", "The electrons with a U may settle in several states, and this is the lowest that a search found in this cell."]}, "run_times": {"this_property": ["r²SCAN+U single point with electric field gradients (18 atoms, 216 k-points, spin-polarised): 27 s on 16 vCPUs (AMD EPYC).", "r²SCAN+U single point (18 atoms, 216 k-points, spin-polarised): 33 s on 16 vCPUs (AMD EPYC).", "Together these used 16 vCPU-minutes."]}}